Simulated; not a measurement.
{"formula": "PaCl5", "space_group": "C2/c", "property": "relaxed structure and formation energy", "method": {"name": "r²SCAN+rVV10", "program": "dft", "known_error": "On compounds of Pa to Cm in our tests, with or without rVV10, it missed over 50 measured formation enthalpies by 0.07 to 0.08 eV per atom and 147 volumes by 2.2% on average."}, "notes": ["A learned potential took the relaxation's first steps, and DFT finished it. No distortion of lower symmetry was looked for, except any that an order of spins or orbitals brings, so the crystal may be unstable against one.", "The values with spin–orbit coupling rest on a further run, with no atom moved. All the others leave it out. With Pa to Cm we haven't tested the coupling's effect on the formation energy against measurement, and it can differ much between functionals and between programs.", "The hull is built from a list of measured and predicted phases of these elements, in the same method. Most of those were relaxed by a learned potential and then loosely by DFT, which in a few left the potential's cell as it was.", "In our tests the cohesive energies of Th to Cm missed by up to 1 eV per atom.", "A label such as Cl1 counts that element's sites, in the structure's order.", "The formation energy is relative to tetragonal Pa and Cl₂ molecules.", "Few compounds of Pa have been made, so a missing competing phase is likelier than usual.", "Protactinium has no stable isotope, so this crystal is radioactive.", "Where empty 5f levels set the gap, that in r²SCAN+rVV10 can be far narrower than a hybrid functional's, and we haven't tested it against measurement.", "With spin–orbit coupling a gap in r²SCAN+rVV10 is usually too narrow, so it needn't be nearer the real one than the gap without."], "values": {"formation_energy_eV_per_atom": -2.158, "energy_above_hull_meV_per_atom": 0, "cohesive_energy_eV_per_atom": 4.4, "band_gap_eV": 2.65, "gap_is_direct": true, "least_direct_gap_eV": 2.65, "density_g_per_cm3": 3.78, "volume_Å3_per_atom": 29.88, "magnetic_order": "none", "formation_energy_with_spin_orbit_eV_per_atom": -2.17, "band_gap_with_spin_orbit_eV": 2.4, "least_direct_gap_with_spin_orbit_eV": 2.4, "dimensions_of_bonding": 1, "is_polar": false, "nearest_neighbours_Å": {"Pa–Cl": 2.48}, "neighbours": {"Pa": "7 Cl at 2.48 to 2.78 Å [PaCl₇ pentagonal bipyramid]", "Cl1": "1 Pa at 2.50 Å", "Cl2": "2 Pa at 2.73 and 2.78 Å (110° apart)", "Cl3": "1 Pa at 2.48 Å"}, "lowest_mixture_of_other_formulas": [{"formula": "PaCl6", "space_group": "P-3m1", "share_of_atoms": 0.583, "formation_energy_eV_per_atom": -1.737, "structure_is_by_analogy": true}, {"formula": "PaCl4", "space_group": "I4_1/amd", "share_of_atoms": 0.417, "formation_energy_eV_per_atom": -2.295, "structure_is_from": "the Materials Project"}], "energy_above_that_mixture_meV_per_atom": -189}, "measured": ["Measured at an unlisted temperature: a = 7.970 Å, b = 11.350 Å, c = 8.360 Å and β = 105.40° (Dodge et al., Acta Crystallographica 22, 85, 1967; COD 2310374). The relaxed volume is 1.6% smaller. In the measured cell, the relaxed fractional coordinates put every atom within 0.10 Å of its measured place.", "The measured enthalpy of formation is −1.974 ± 0.026 eV per atom, at 298 K, from enthalpies of solution, taken here to be of the form with space group C2/c (Fuger and Brown, Journal of the Chemical Society, Dalton Transactions, 1975).", "A measured enthalpy of formation is usually for about 298 K, and from the elements in their standard states. It includes zero-point motion and the heat that the compound and its elements take up from 0 K, which a calculated formation energy leaves out.", "Measured: density 3.81 g/cm³ (monoclinic).", "Measured: density 3.74 g/cm³ (monoclinic).", "Measured: formation enthalpy -1145 kJ/mol, or -1.9779 eV/atom (single crystal, 298 K).", "Measured: formation enthalpy -1145 kJ/mol (single crystal, 298 K).", "Measured: volume 30.38 Å³/atom (diffraction)."], "structure": {"cell": {"a": 7.883, "b": 11.307, "c": 8.41, "beta": 106.9}, "sites": [["Pa", "4e", 0, 0.0727, 0.25], ["Cl", "4e", 0, 0.2939, 0.25], ["Cl", "8f", 0.0097, 0.131, 0.9374], ["Cl", "8f", 0.1717, 0.4326, 0.6573]], "relaxed_in": "r²SCAN+rVV10", "before_relaxation": {"source": "a measured one from the Crystallography Open Database", "space_group": "C2/c", "cell": {"a": 7.97, "b": 11.35, "c": 8.36, "beta": 105.4}, "sites": [["Pa", "4e", 0, 0.0717, 0.25], ["Cl", "4e", 0, 0.2885, 0.25], ["Cl", "8f", 0.0056, 0.129, 0.9376], ["Cl", "8f", 0.1819, 0.4363, 0.6635]]}}, "notes_on_the_results": {"notes": ["Through its 7 Cl, Pa shares edges with 2 Pa.", "The strongest bonds, judged by their lengths, form chains, and the shortest contact between those is Cl–Cl at 3.49 Å.", "Another structure of this formula, one built by analogy with a form of UCl₅, in space group P-1, lies 13 meV per atom above the crystal.", "No moments survive from a start with parallel spins.", "The band gap is direct, at the zone-boundary point k = (0, 1, 0). The valence bands are as high at a point near k = (0.55, 0, 0.24), to within 0.01 eV. Here k is in the reciprocal axes of the conventional cell."]}, "run_times": {"relaxation_and_ground_state": ["r²SCAN+rVV10 single point, 2 runs (12 atoms): 30 s (18 k-points) and 57 s (24 k-points, spin-polarised) on 4 vCPUs (AMD EPYC).", "r²SCAN+rVV10 relaxation, 2 runs (12 atoms): 31 s (120 k-points, 2 steps) and 80 s (24 k-points, 11 steps) on 16 vCPUs (AMD EPYC).", "r²SCAN+rVV10 single point with band energies, 3 runs (12 atoms, 24 k-points): from 14 s (bands at 33 k-points) to 19 s (bands at 76 k-points) on 16 vCPUs (AMD EPYC), summing to 47 s.", "r²SCAN+rVV10+SOC single point with band energies, 2 runs (12 atoms, 18 k-points): 50 s (bands at 12 k-points) and 5.2 min (with a search for the band edges over many further k-points) on 16 vCPUs (AMD EPYC).", "Together these used 2.4 vCPU-hours."]}}